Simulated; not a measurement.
{"formula": "Na3VCl6", "space_group": "C2", "property": "refractive index and optical absorption", "method": {"name": "r²SCAN+U+rVV10 by independent particles, moved to HSE06's gap, without excitons, local fields, phonons or spin–orbit coupling", "program": "dft", "known_error": "We have no test on magnets, and in our tests on 54 other crystals with direct gaps over 1.2 eV, it missed the refractive index measured below the gap by 3% on average."}, "notes": ["In a magnet one shift for all transitions is crude, and those within an ion's own shell, which colour many such crystals, are missing.", "The onsets share the error of HSE06's gap. In our tests on 44 magnetic insulators of 3d metals, HSE06 missed the measured gap, mostly an edge of absorption, by 0.7 eV on average, and was usually too wide.", "Coordinates of k are in the reciprocal axes of the conventional cell.", "The remaining notes are on the crystal's structure and ground state.", "In our tests on five chlorides and bromides, the gap in r²SCAN with a U was up to 1.5 eV too narrow.", "r²SCAN+U+rVV10 can choose the wrong magnetic order, or give one to a crystal that really has none."], "caution": "The crystal's structure or ground state is in some doubt; see the notes after the results.", "structure": {"cell": {"a": 6.736, "b": 11.388, "c": 6.604, "beta": 110.66}, "sites": [["Na", "2a", 0, 0, 0], ["Na", "2a", 0, 0.3279, 0], ["Na", "2b", 0, 0.8422, 0.5], ["V", "2a", 0, 0.6613, 0], ["Cl", "4c", 0.2232, 0.8103, 0.2266], ["Cl", "4c", 0.2131, 0.6633, 0.7753], ["Cl", "4c", 0.2281, 0.512, 0.2268]], "relaxed_in": "r²SCAN+U+rVV10 (U = 1 eV on V)", "starting_structure": "a calculated one, made by putting other elements into a structure from the Materials Project or the Crystallography Open Database and relaxing it with the learned potential PET-OMat"}, "values": {"refractive_index_at_long_wavelengths": 1.68, "electronic_permittivity": 2.83, "refractive_index_at_589_nm": 1.72, "refractive_index_at_589_nm_by_polarisation": {"perpendicular to the ab plane": 1.71, "along a": 1.72, "along b": 1.72}, "birefringence_at_long_wavelengths": 0.011, "birefringence_at_589_nm": 0.011, "abbe_number": 28, "onset_of_direct_absorption_at_1_per_μm_eV": 3.17, "onset_above_band_gap_eV": 0.16, "onset_of_direct_absorption_at_10_per_μm_eV": 4.73, "direct_absorption_at_589_nm_per_μm": 0, "efficiency_of_an_ideal_solar_cell_0.5_μm_thick_by_direct_absorption_percent": 1.1}, "ground_state": {"method": "r²SCAN+U+rVV10", "program": "dft", "energy_above_hull_meV_per_atom": 20, "magnetic_order": "ferromagnetic", "kind_of_order_is_decided_in_this_method": false}, "notes_on_the_results": {"notes": ["Every transition is moved up by 1.47 eV, which makes the least direct gap 3.08 eV, as in HSE06. The band gap in HSE06 is 3.01 eV, and without phonons nothing is absorbed between the two.", "The transition across r²SCAN+U+rVV10's least direct gap, at the zone-boundary point k = (0, 1, 0), is forbidden or nearly so: its Kane energy 2|p|²/m is under 0.01 eV. No transition at that point up to 3.0 eV higher has a mean Kane energy of 1 eV.", "Some polarisation reaches 1 per μm at 3.16 eV, and each has done so by 3.26 eV. But they don't all reach it at once until 4.14 eV.", "Up to 10 eV, the mean ε₂, smoothed by 0.1 eV, has peaks of 0.70 at 4.8 eV, 2.0 at 6.1 eV, 2.6 at 7.4 eV and 1.5 at 8.6 eV.", "Sunlight (AM1.5G) offers 1.8 mA/cm² above the band gap of 3.01 eV, of which a film 500 nm thick on a mirror, with no reflection at its front, absorbs 0.4 by direct transitions. With only the radiative loss of a perfect absorber with that gap, a film's efficiency would be 1.1%.", "The remaining notes are on the crystal's structure and ground state.", "Another structure of this formula, one built by analogy in space group P-31c, lies 13 meV per atom below the crystal.", "The magnetic order is undecided, since the lowest states are too close to rank with confidence.", "The gap depends on the order: in r²SCAN+U+rVV10 and on the same k-points, another state, with opposed spins and no net moment, has a gap that is 0.16 eV wider."]}, "run_times": {"this_property": ["HSE06 single point with band energies (10 atoms, 36 k-points, bands at 4 k-points, spin-polarised): 17 s on 16 vCPUs (AMD EPYC).", "r²SCAN+U+rVV10 single point with independent-particle optics (10 atoms, 192 k-points, 92 bands, k·p interpolation between the k-points, spin-polarised): 1.8 min on 16 vCPUs (Intel Xeon).", "r²SCAN+U+rVV10 single point with independent-particle optics (10 atoms, 192 k-points, 1 k-point for the optics, 23 empty bands, spin-polarised): 73 s on 16 vCPUs (Intel Xeon).", "Together these used 53 vCPU-minutes."]}}